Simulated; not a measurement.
{"formula": "BaPd2BiSb", "space_group": "P2_1/m", "property": "orbital make-up of the electronic states", "method": {"name": "r²SCAN+rVV10, with Löwdin's projections of the states", "program": "our DFT code", "known_error": "In our tests on 61 crystals, our DFT code and VASP agreed within 0.05 eV on a centre and 1 point on a share nine times in ten, but another choice of orbitals often changes a share by 10 to 60% of itself, and typically moves a centre by 0.1 eV, or by 0.3 for an early metal's d and 0.7 for a metal's p."}, "notes": ["Our DFT code projects the states on free atoms' orbitals, made orthogonal by Löwdin's method, and our own script averages over energy, so counts and shares are approximate.", "A shell's centre is the mean energy of the middle 80% of its filled states, over all its element's atoms, and its marks are the means around their 10% and 90% points. Its count includes its share of the bonds, so a formally empty shell has one too.", "Energies are from the Fermi level, and states are counted down to −12 eV, or −17 for Ba 5p, Bi 6s, Bi 6p, Sb 5s and Sb 5p. A shell may have gaps between its marks, so its centre is a mean and needn't be a level. Weight in a distant band can pull a mark far out, and the centre too.", "Densities of states are of both spins, and are converged to about 5%, except beside narrow peaks and in dips. Those at the Fermi level are averaged over about 0.1 eV, so beside a steep edge they take in its tail.", "The rest of the states lies in shells that aren't named, such as most elements' outer s, or in no orbital, as between the atoms. Most metals' empty p shells aren't projected on, so their neighbours' counts and shares take in part of that weight.", "The empty d shell of Ba is projected on for the shares, and not for the counts.", "The d shell of Ba is wide enough to take in part of the neighbours' states, so its weight at the Fermi level can be too high.", "These states are calculated without spin–orbit coupling, which would split Ba 5p, Bi 6p and Sb 5p."], "values": {"filled_shells": {"Ba 5p": {"electrons_per_atom": 6.0, "centre_eV": -13.51, "lower_mark_eV": -13.7, "upper_mark_eV": -12.7}, "Pd 4d": {"electrons_per_atom": 9.4, "centre_eV": -3.04, "lower_mark_eV": -4.4, "upper_mark_eV": -1.6}, "Bi 6s": {"electrons_per_atom": 1.8, "centre_eV": -11.02, "lower_mark_eV": -12.6, "upper_mark_eV": -5.2}, "Bi 6p": {"electrons_per_atom": 3.5, "centre_eV": -3.0, "lower_mark_eV": -6.1, "upper_mark_eV": -0.6}, "Sb 5s": {"electrons_per_atom": 1.7, "centre_eV": -9.66, "lower_mark_eV": -10.2, "upper_mark_eV": -5.1}, "Sb 5p": {"electrons_per_atom": 3.8, "centre_eV": -3.0, "lower_mark_eV": -4.9, "upper_mark_eV": -0.4}}, "states_at_the_fermi_level_per_eV_per_atom": 0.48, "mean_states_per_eV_per_atom_in_ranges_from_the_fermi_level": {"−1.5 to 0 eV": 0.61, "−0.3 to 0 eV": 0.51, "0 to 0.3 eV": 0.46, "0 to 1.5 eV": 0.36}, "shares_at_the_fermi_level_percent": {"Sb 5p": 27, "Pd 4d": 26, "Bi 6p": 19, "Ba 5d": 18, "Bi 6s": 2, "Sb 5s": 1, "the rest": 7}, "states_at_the_fermi_level_per_eV_per_atom_of_its_element": {"Ba 5d": 0.44, "Pd 4d": 0.32, "Bi 6s": 0.055, "Bi 6p": 0.47, "Sb 5s": 0.029, "Sb 5p": 0.64}}, "structure": {"cell": {"a": 4.81, "b": 4.785, "c": 10.872, "beta": 90.76}, "sites": [["Ba", "2e", 0.2462, 0.25, 0.2386], ["Pd", "2e", 0.2515, 0.25, 0.6379], ["Pd", "2e", 0.7843, 0.25, 0.0008], ["Bi", "2e", 0.749, 0.25, 0.5004], ["Sb", "2e", 0.2708, 0.25, 0.8831]], "relaxed_in": "r²SCAN+rVV10", "starting_structure": "a calculated one, made by putting other elements into a structure from the Materials Project or the Crystallography Open Database and relaxing it with the learned potential PET-OMat"}, "ground_state": {"method": "r²SCAN+rVV10", "program": "our DFT code", "energy_above_hull_meV_per_atom": 0, "magnetic_order": "none"}, "notes_on_the_results": {"notes": ["Within 1.5 eV of the Fermi level the density of states, per eV and atom and averaged over about 0.1 eV, is highest (0.77) at −1.30 eV. Within 1.5 eV of the Fermi level it is lowest (0.19) at the upper end of that range."]}, "run_times": {"this_property": ["Our DFT code, r²SCAN+rVV10 single point with density of states, 2 runs (10 atoms, 256 k-points, 1,176-point k-mesh for the density of states): 46 to 60 s each on 16 vCPUs (AMD EPYC).", "Of these, the runs added for the analysis of the shells (methods run: r²SCAN+rVV10) used 16 vCPU-minutes.", "Of these, the runs added for the analysis of the Fermi level (methods run: r²SCAN+rVV10) used 12 vCPU-minutes.", "A calculation may also rest on runs that weren't added for it."]}}